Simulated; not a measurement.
{"formula": "C2H6CdO6", "space_group": "P2_1/c", "property": "refractive index and optical absorption", "method": {"name": "r²SCAN+rVV10 by independent particles, moved to HSE06's gap, without excitons, local fields, phonons or spin–orbit coupling", "program": "dft", "known_error": "In our tests on 54 crystals with direct gaps over 1.2 eV, it missed the refractive index measured below the gap by 3% on average, while Abbe numbers were about a quarter too high, and absorption near the edge was often only half the measured."}, "notes": ["The onsets share the error of HSE06's gap. In our tests on 19 crystals other than halides to which it gave over 6 eV, HSE06 missed the measured gap, mostly an edge of absorption, by 0.65 eV on average, and was usually too narrow.", "The remaining notes are on the crystal's structure and ground state.", "The gap in r²SCAN+rVV10 is typically 20 to 30% too narrow, by our tests."], "values": {"refractive_index_at_long_wavelengths": 1.54, "electronic_permittivity": 2.38, "refractive_index_at_589_nm": 1.56, "refractive_index_at_589_nm_by_polarisation": {"at 42° from c": 1.53, "along b": 1.53, "at 35° from a": 1.61}, "birefringence_at_long_wavelengths": 0.073, "birefringence_at_589_nm": 0.077, "abbe_number": 58, "onset_of_direct_absorption_at_1_per_μm_eV": 6.75, "onset_above_band_gap_eV": 0.19, "onset_of_direct_absorption_at_10_per_μm_eV": 7.31, "direct_absorption_at_589_nm_per_μm": 0, "efficiency_of_an_ideal_solar_cell_0.5_μm_thick_by_direct_absorption_percent": 0.0}, "structure": {"cell": {"a": 8.921, "b": 7.208, "c": 9.662, "beta": 97.39}, "sites": [["Cd", "2a", 0, 0, 0], ["Cd", "2d", 0.5, 0, 0.5], ["H", "4e", 0.0493, 0.1508, 0.2792], ["H", "4e", 0.1679, 0.0402, 0.6253], ["H", "4e", 0.2095, 0.1002, 0.2335], ["H", "4e", 0.2606, 0.6323, 0.4482], ["H", "4e", 0.3, 0.0783, 0.9763], ["H", "4e", 0.4157, 0.7655, 0.7539], ["C", "4e", 0.1647, 0.5977, 0.076], ["C", "4e", 0.4744, 0.1774, 0.2012], ["O", "4e", 0.0545, 0.7012, 0.0909], ["O", "4e", 0.1061, 0.1378, 0.1987], ["O", "4e", 0.2309, 0.5051, 0.4182], ["O", "4e", 0.2716, 0.6425, 0.0085], ["O", "4e", 0.4069, 0.0702, 0.275], ["O", "4e", 0.4228, 0.2242, 0.0786]], "relaxed_in": "r²SCAN+rVV10", "starting_structure": "a calculated one from the Materials Project"}, "ground_state": {"method": "r²SCAN+rVV10", "program": "dft", "energy_above_hull_meV_per_atom": 91, "magnetic_order": "none"}, "notes_on_the_results": {"notes": ["Every transition is moved up by 1.33 eV, which makes the least direct gap 6.56 eV, as in HSE06. That is also its band gap.", "The transition across r²SCAN+rVV10's least direct gap, at Γ, is forbidden or nearly so: its Kane energy 2|p|²/m is under 0.01 eV. The first transition at that point whose mean Kane energy is 1 eV or more lies 0.90 eV higher.", "Some polarisation reaches 1 per μm at 6.72 eV, and at 6.82 eV all of them do, a spread of 0.10 eV. The first polarisation lies at 22° from c and the last at 43° from a, 76° apart.", "Up to 14 eV, the mean ε₂, smoothed by 0.1 eV, has peaks of 3.8 at 8.3 eV and 2.1 at 11.6 eV."]}, "run_times": {"this_property": ["HSE06 single point with band energies (60 atoms, 12 k-points, bands at 8 k-points): 44 s on 16 vCPUs (AMD EPYC).", "r²SCAN+rVV10 single point with independent-particle optics (60 atoms, 32 k-points, 16-point k-mesh for the optics, 288 bands, k·p interpolation between the k-points): 45 s on 16 vCPUs (AMD EPYC).", "r²SCAN+rVV10 single point with independent-particle optics (60 atoms, 32 k-points, 1 k-point for the optics, 99 empty bands): 33 s on 16 vCPUs (AMD EPYC).", "Together these used 33 vCPU-minutes."]}}